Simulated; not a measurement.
{"formula": "HoAu2Si2", "space_group": "I4/mmm", "property": "orbital make-up of the electronic states", "method": {"name": "r²SCAN, with Löwdin's projections of the states", "program": "our DFT code", "known_error": "In our tests on 61 crystals, our DFT code and VASP agreed within 0.05 eV on a centre and 1 point on a share nine times in ten, but another choice of orbitals often changes a share by 10 to 60% of itself, and typically moves a centre by 0.1 eV, or by 0.3 for an early metal's d and 0.7 for a metal's p."}, "notes": ["Our DFT code projects the states on free atoms' orbitals, made orthogonal by Löwdin's method, and our own script averages over energy, so counts and shares are approximate.", "A shell's centre is the mean energy of the middle 80% of its filled states, over all its element's atoms, and its marks are the means around their 10% and 90% points. Its count includes its share of the bonds, so a formally empty shell has one too.", "Energies are from the Fermi level, and states are counted down to −12 eV, or −17 for Ho 5d and Si 3p. A shell may have gaps between its marks, so its centre is a mean and needn't be a level. Weight in a distant band can pull a mark far out, and the centre too.", "Densities of states are of both spins, and are converged to about 5%, except beside narrow peaks and in dips. Those at the Fermi level are averaged over about 0.1 eV, so beside a steep edge they take in its tail.", "The rest of the states lies in shells that aren't named, such as most elements' outer s, or in no orbital, as between the atoms. Most metals' empty p shells aren't projected on, so their neighbours' counts and shares take in part of that weight.", "The d shell of Ho is wide enough to take in part of the neighbours' states, so its weight in the filled states and at the Fermi level can be too high.", "These states are calculated without spin–orbit coupling, which would split Au 5d.", "The remaining notes are on the crystal's structure and ground state.", "Ho is calculated as trivalent, with its 4f electrons held in the core, so their moment and levels are left out. Its PAW file is pslibrary's, regenerated with an added f projector that was set by agreement with VASP.", "The ground state's values with spin–orbit coupling are our DFT code's without it, plus the changes that VASP finds in r²SCAN, since our DFT code can't add it with our PAW files that hold 4f electrons in the core."], "values": {"filled_shells": {"Ho 5d": {"electrons_per_atom": 2.2, "centre_eV": -3.15, "lower_mark_eV": -8.6, "upper_mark_eV": -0.5}, "Au 5d": {"electrons_per_atom": 9.6, "centre_eV": -5.97, "lower_mark_eV": -7.6, "upper_mark_eV": -3.7}, "Si 3p": {"electrons_per_atom": 3.2, "centre_eV": -4.47, "lower_mark_eV": -8.2, "upper_mark_eV": -1.2}}, "states_at_the_fermi_level_per_eV_per_atom": 0.23, "mean_states_per_eV_per_atom_in_ranges_from_the_fermi_level": {"−1.5 to 0 eV": 0.3, "−0.3 to 0 eV": 0.26, "0 to 0.3 eV": 0.19, "0 to 1.5 eV": 0.27}, "shares_at_the_fermi_level_percent": {"Si 3p": 37, "Ho 5d": 33, "Au 5d": 13, "the rest": 18}, "states_at_the_fermi_level_per_eV_per_atom_of_its_element": {"Ho 5d": 0.37, "Au 5d": 0.073, "Si 3p": 0.21}}, "structure": {"cell": {"a": 4.233, "c": 10.156}, "sites": [["Ho", "2a", 0, 0, 0], ["Au", "4d", 0, 0.5, 0.25], ["Si", "4e", 0, 0, 0.3878]], "relaxed_in": "r²SCAN", "starting_structure": "a calculated one from the Materials Project"}, "ground_state": {"method": "r²SCAN", "program": "our DFT code", "energy_above_hull_meV_per_atom": 14, "magnetic_order_without_4f_moments": "none"}, "notes_on_the_results": {"notes": ["Within 1.5 eV of the Fermi level the density of states, per eV and atom and averaged over about 0.1 eV, is highest (0.46) at the upper end of that range. Within 1.5 eV of the Fermi level it is lowest (0.17) at +0.35 eV."]}, "run_times": {"this_property": ["Our DFT code, r²SCAN single point with density of states (5 atoms, 9×9×9 k-mesh, 17×17×17 k-mesh for the density of states): 24 s on 4 vCPUs (Intel Xeon)."]}}